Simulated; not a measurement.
{"subject": "Diffusion of one Ir adatom on bare ZrN(100)", "series": ["Adatoms on bare ZrN(100), in which the adatom changes", "Ir adatoms on bare faces of compounds and semiconductors, in which the substrate changes"], "substrate": "The cell has Zr₃₆N₃₆ and one adatom, in 9.71 × 9.71 Å at 90°, and is 22.4 Å high. The slab was cut from the bulk crystal, with 4 atomic layers. The lowest 2 are held at the bulk's places. Its lattice constants are r²SCAN+rVV10's. The clean slab was relaxed in each semilocal method, also from one random shake, which found nothing lower by over 0.02 eV.", "method": {"r²SCAN+rVV10": "Plane-wave PAW in the DFT code, with a cutoff of 570 eV (the middle of a smooth one), 3 × 3 k-points centred on Γ, Gaussian smearing of 0.15 eV extrapolated to zero, and a dipole correction. Spin is collinear, with a free moment. Each site and saddle is converged to 0.03 eV/Å on DFT's own forces, and each saddle's DFT curvature along its path is negative or nearly zero, unless a doubt says otherwise. Forces had an SCF tolerance of 1e-6 eV an atom, which is looser than the default. Each energy had the default, and the program's search for lower electronic states.", "rev-vdW-DF2": "Converged in the same way in the same cell, with a cutoff of 510 eV. Its points began at r²SCAN+rVV10's, and it had no search of its own for other sites or paths.", "RPBE": "Converged in the same way in the same cell, with a cutoff of 510 eV. Its points began at r²SCAN+rVV10's, and it had no search of its own for other sites or paths.", "search": "The learned potential PET-MAD-S v1.6.0, corrected to this case's 27 r²SCAN+rVV10 points, proposed the structures. From 6 unlike places it found 2 sites and traced 2 paths between sites. Exchange with the surface's atoms isn't covered. Every energy here is DFT's, but which sites a saddle joins, and the stability of each point in other directions, rest on that corrected potential.", "left_out": "The energies have no zero-point or thermal part, and no spin–orbit coupling. The cell is neutral, and the surface has no defects but those named."}, "known_errors": ["Against 87 measured barriers on flat faces, mostly of metals, r²SCAN+rVV10's median error is 26% (0.08 eV), more often too high than too low, which misses our mark of 20%. Between cases that share an adatom or a substrate and differ by over 0.1 eV, it has the right order in 169 of 186 pairs, with a mean error of 47% of the mean difference. The measurements have errors too, and those of different laboratories sometimes differ severalfold. Only 9 of them aren't on metals (Ge(001), Si(001), TiO2(110), graphene), and there the median error is 31% (0.09 eV), or 26% in PBEsol.", "Against 26 measured adsorption energies of metal atoms, nearly all on metals, r²SCAN+rVV10's median error is 26% (0.53 eV; always guessing the measured median gives 15%), and it binds too strongly in 21. That misses our mark of 10%.", "A harder search from other starts, begun on another potential, was made for 19 random cases of this sort (4 slower ones, on the less symmetric faces above all, had not ended, and may do worse). It changed 1 of 18 barriers by over 0.03 eV (+0.12 eV), and 3 more had a value in only one of the searches. Rearranged structures are only met by chance, and it met one over 0.1 eV below the usual search's lowest in 4 of those cases. In one its lowest site was 0.1 eV (3%) lower.", "Thicker or wider slabs of this sort weren't tried with an adatom."], "meanings": "An adsorption energy is from the clean slab and the free atom, and is negative where the atom binds. A barrier for hopping is the highest saddle on the lowest route that was found from the adatom's lowest site to a copy of it, less that site's energy. A structure counts as rearranged, and not as a site, if an atom of the slab has left its place, or if the adatom lies over 2 Å below where it would touch the slab from above (by covalent radii).", "doubts": ["Some of these results are doubtful; see the notes after them."], "energies_eV": {"barrier for hopping, in the easiest direction": {"r²SCAN+rVV10": 0.817, "rev-vdW-DF2": 0.725, "RPBE": 0.606}, "adsorption energy": {"r²SCAN+rVV10": -5.708, "rev-vdW-DF2": -5.809, "RPBE": -4.83}}, "agreement_between_methods": ["The barrier for hopping spans 0.211 eV among these 3 methods, or 29% of their mean size.", "The adsorption energy spans 0.979 eV among these 3 methods, or 18% of their mean size.", "They agree on the sign of each energy that more than one of them gives."], "rates_per_second": {"about": "At 25, 100, 250 and 400 °C, for crossing one copy of that saddle from the site that its barrier counts from, by transition-state theory with no tunnelling or recrossing. The prefactors haven't been checked against measurements, and an error of 0.1 eV in a barrier changes a rate 49-fold at 25 °C and 5.6-fold at 400 °C.", "hopping, in the easiest direction": {"prefactor": "6.2e12, 7.8e12, 1.1e13, 1.4e13 (assumed to be kT/h, so these rates may be tenfold off or more)", "r²SCAN+rVV10": "9.6e-2, 7.2e1, 1.5e5, 1.1e7", "rev-vdW-DF2": "3.5e0, 1.3e3, 1.1e6, 5.2e7", "RPBE": "3.5e2, 5.1e4, 1.6e7, 4.1e8", "fastest_over_slowest": "3.7e3, 7.1e2, 1.1e2, 38"}}, "routes_in_r²SCAN+rVV10": {"barrier for hopping, in the easiest direction": "Routes of this height span the whole plane. On the corrected potential one of them has 2 moves, of 1.7 and 1.7 Å, and advances by (0.0, -3.2) Å."}, "sites_and_saddles_in_r²SCAN+rVV10": {"lowest site": {"nearest_neighbours_A": "1 N at 2.02, 4 Zr at 2.87", "height_over_the_clean_slab's_outermost_atom_A": 1.72, "most_displaced_atom_of_the_slab": "N, by 0.31 Å", "adatom's_Bader_charge_e": -1.02, "adatom's_Hirshfeld_moment_muB": 0.93, "cell's_moment_muB": 0.57, "change_in_the_work_function_eV": 1.07, "atoms_around_the_adatom_A": "Ir 0.00 0.00 0.00; N 0.00 0.00 -2.02; Zr 1.61 1.61 -1.74; Zr -1.62 1.61 -1.74; Zr 1.61 -1.62 -1.74; Zr -1.62 -1.62 -1.74; N 0.00 3.25 -1.76; N 3.25 0.00 -1.76; N -3.25 0.00 -1.76; N 0.00 -3.25 -1.76; Zr 0.00 0.00 -4.10"}, "saddle of the hop": {"energy_over_the_lowest_site_eV": 0.817, "nearest_neighbours_A": "2 Zr at 2.51", "height_over_the_clean_slab's_outermost_atom_A": 2.06, "most_displaced_atom_of_the_slab": "Zr, by 0.28 Å", "adatom's_Bader_charge_e": -1.12, "adatom's_Hirshfeld_moment_muB": 0.1, "cell's_moment_muB": 0.08, "change_in_the_work_function_eV": 1.18, "adatom's_rough_share_of_the_motion_along_the_path": 0.34, "atoms_around_the_adatom_A": "Ir 0.00 0.00 0.00; Zr 0.38 1.56 -1.93; Zr 0.38 -1.56 -1.93; N -1.37 0.00 -2.27; N 2.13 0.00 -2.23; Zr -2.85 -1.62 -2.19; Zr -2.85 1.62 -2.19; N -1.21 -3.23 -2.09; N -1.21 3.23 -2.09"}, "other site 1": {"energy_over_the_lowest_site_eV": 0.795, "nearest_neighbours_A": "2 Zr at 2.50", "height_over_the_clean_slab's_outermost_atom_A": 2.13, "most_displaced_atom_of_the_slab": "Zr, by 0.31 Å", "adatom's_Bader_charge_e": -1.16, "adatom's_Hirshfeld_moment_muB": 0.0, "change_in_the_work_function_eV": 1.18, "atoms_around_the_adatom_A": "Ir 0.00 0.00 0.00; Zr 0.00 1.54 -1.96; Zr 0.00 -1.54 -1.96; N -1.75 0.00 -2.33; N 1.75 0.00 -2.33; N -1.61 3.23 -2.14; N 1.61 3.23 -2.14; N -1.61 -3.23 -2.14; N 1.61 -3.23 -2.14"}}, "clean_surface": {"work_function_eV": {"r²SCAN+rVV10": 2.27, "rev-vdW-DF2": 2.72, "RPBE": 2.16}, "top_layer's_d_band_centre_from_the_Fermi_level_eV": {"r²SCAN+rVV10": {"Zr": 1.39}}}, "free_atom": {"moment_muB": {"r²SCAN+rVV10": 3.0, "rev-vdW-DF2": 3.0, "RPBE": 3.0}}, "notes_on_the_results": {"doubts": ["For the lowest site, saddle of the hop, other site 1 and clean slab, the program warned in r²SCAN+rVV10 that some electron density remains in the middle of the vacuum.", "For the lowest site, saddle of the hop and clean slab, the program warned in rev-vdW-DF2 that some electron density remains in the middle of the vacuum.", "For the lowest site, saddle of the hop and clean slab, the program warned in RPBE that some electron density remains in the middle of the vacuum."]}, "run_times": ["r²SCAN+rVV10 relaxation of a clean slab (72 atoms): 314 s on 16 vCPUs (AMD EPYC).", "search for sites and paths on the learned potential PET-MAD-S v1.6.0 (73 atoms): 81 s on 8 vCPUs (Intel Xeon).", "r²SCAN+rVV10 single points that steer the search in the DFT code, 3 runs (73 atoms): 88 to 404 s each on 16 vCPUs (AMD EPYC, AMD EPYC 9755, AMD EPYC 9R45).", "search for sites and paths on the learned potential PET-MAD-S v1.6.0, corrected to the DFT points so far, 3 runs (73 atoms): 77 to 245 s each on 8 vCPUs (AMD EPYC, Intel Xeon).", "r²SCAN+rVV10 points that settle a minimum, and its search for lower states, in the DFT code, 2 runs (73 atoms): 674 to 1,187 s each on 16 vCPUs (Intel Xeon).", "r²SCAN+rVV10 points that settle a saddle, and its search for lower states, in the DFT code, 2 runs (73 atoms): 1,062 to 3,061 s each on one H100.", "r²SCAN+rVV10 single point of a clean slab, with the search for lower states, in the DFT code (72 atoms): 579 s on 16 vCPUs (AMD EPYC).", "r²SCAN+rVV10 states of a free atom in the DFT code (1 atoms): 242 s on 8 vCPUs (AMD EPYC).", "rev-vdW-DF2 relaxation of a clean slab, 2 runs (72 atoms): 18 to 188 s each on 16 vCPUs (AMD EPYC).", "rev-vdW-DF2 single point of a clean slab, with the search for lower states, in the DFT code (72 atoms): 168 s on 16 vCPUs (AMD EPYC).", "rev-vdW-DF2 states of a free atom in the DFT code (1 atoms): 81 s on 8 vCPUs (AMD EPYC).", "rev-vdW-DF2 points that settle a minimum, and its search for lower states, in the DFT code (73 atoms): 33 s on one H100.", "rev-vdW-DF2 points that settle a saddle, and its search for lower states, in the DFT code (73 atoms): 45 s on one H100.", "RPBE relaxation of a clean slab, 2 runs (72 atoms): 15 to 161 s each on 16 vCPUs (AMD EPYC).", "RPBE single point of a clean slab, with the search for lower states, in the DFT code (72 atoms): 232 s on 16 vCPUs (AMD EPYC).", "RPBE states of a free atom in the DFT code (1 atoms): 68 s on 8 vCPUs (AMD EPYC).", "RPBE points that settle a minimum, and its search for lower states, in the DFT code (73 atoms): 30 s on one H100.", "RPBE points that settle a saddle, and its search for lower states, in the DFT code (73 atoms): 47 s on one H100."]}